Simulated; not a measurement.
{"formula": "La2YSi2", "space_group": "P4/mbm", "property": "Bader charges", "method": {"name": "r²SCAN, with Bader's analysis of the density", "program": "our DFT code", "known_error": "In our tests on over 100 crystals, our DFT code's and VASP's mean charges of an element differed by 0.01 e in the median, and by about 0.3 e at most, in perchlorates, where our DFT code's match a calculation with all the electrons."}, "notes": ["A Bader charge is not an oxidation state: in a salt it's usually smaller, and in an alloy it also counts how the atoms share the space.", "Our own script averages the atoms' charges, and gives any maximum of the density on a bond between two like atoms of a non-metal or metalloid to those atoms.", "Electrons between the atoms, as in an electride, count as an atom's unless the density has a maximum there.", "The remaining notes are on the crystal's structure and ground state.", "r²SCAN can give a metal moments that are too large, or that the real one lacks, and can choose the wrong order."], "caution": "The crystal's structure or ground state is in some doubt; see the notes after the results.", "values": {"mean_charges_e": {"La": 1.28, "Y": 1.21, "Si": -1.88}, "mean_basin_volumes_Å3": {"La": 24.2, "Y": 23.5, "Si": 33.1}}, "structure": {"cell": {"a": 8.099, "c": 4.211}, "sites": [["La", "4g", 0.1391, 0.6391, 0], ["Y", "2b", 0, 0, 0.5], ["Si", "4h", 0.3337, 0.8337, 0.5]], "relaxed_in": "r²SCAN", "starting_structure": "a calculated one from the Alexandria database"}, "ground_state": {"method": "r²SCAN", "program": "our DFT code", "energy_above_hull_meV_per_atom": 42, "magnetic_order": "ferromagnetic", "kind_of_order_is_decided_in_this_method": false}, "notes_on_the_results": {"notes": ["The remaining notes are on the crystal's structure and ground state.", "The crystal lies 42 meV per atom above another structure of this formula, one built by analogy with a form of La₂GdSi₂, in space group P4/mbm too but with its atoms arranged differently.", "The magnetic order is undecided, since the lowest states are too close to rank with confidence."]}, "run_times": {"this_property": ["Our DFT code, r²SCAN single point with Bader charges (10 atoms, 288 k-points, spin-polarised): 2.1 min on 4 vCPUs (Intel Xeon)."]}}